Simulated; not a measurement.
{"fragment": "SiH3SiH2SiH2", "formula": "Si3H7", "covered_by": "PF3*, 7 in the cell, or 4.4 a nm²", "face": "PtSi(011)", "about": "Part of a network of reactions for the thermal atomic layer deposition of PtSi on itself. The slab was cut from the crystal at rev-vdW-DF2's lattice (a = 5.657, b = 3.626, c = 5.967 Å), and is 8.2 Å thick, with its lowest 50% of atoms held and Si outermost. In rev-vdW-DF2 it had the lowest surface energy of 37 endings of 9 low-index faces that aren't polar, each in its smallest cell, at chemical potentials midway between those of the film's equilibria with its two neighbouring solids. In rev-vdW-DF2's tests of this slab with Cl, CO and an adatom, a finer k-mesh than the energies' moved an energy of adsorption by up to 0.02 eV (1.4%), and more held layers by 0.11 eV (9.7%), where the percentages are of those energies' mean size.", "method": "Plane-wave PAW DFT in our DFT code. rev-vdW-DF2 made the structures and vibrations, from starts that learned potentials proposed, and r²SCAN+rVV10, optB88-vdW and RPBE are single points on those structures. optB88-vdW is close kin to rev-vdW-DF2, so their agreement shows little. RPBE has no dispersion, so it binds large fragments too weakly, to the slab and to each other. A star marks what is adsorbed. Energies are electronic, with no zero-point energy unless they say so. PET-MAD ran with D3 dispersion. The slab is Pt48Si48, with its lowest 48 atoms held, in a cell of 1.58 nm² by 27.5 Å, with a dipole correction. Its k-mesh is 2×2 shifted for structures and 2×2 shifted for energies, which are extrapolated from a Gaussian smearing of 0.2 eV. Each energy had a search for lower electronic states. rev-vdW-DF2's also tested for a magnet, and the other methods have spin only where it found one. In a bond or a structure the slab's atoms are marked (s) and the layer's (l), and z is from the slab's highest atom under the layer alone. Atoms count as bonded within 1.22 times the sum of their covalent radii plus 0.1 Å, and hollows of different stacking aren't told apart. Wavenumbers are with the slab held still, so by the reduced mass the stretch of a bond to one of its atoms is too low, by up to about half where that atom is much the lighter. The layer is held still too, so the stretch of a heavy atom's bond to one of its light atoms can be several times too low. The layer's copies are spectators, and whatever the equation names is added to them. Every structure has that same count, which stay whole on the slab but are arranged anew, and its energy is taken against the layer alone, as its own search arranged it, which needn't be the lowest way. What is added can squeeze the spectators into the rest of a small cell, which can cost more than on a wide face at this coverage. Only a metal atom that is added, bare or in a complex, may bond to spectators, and not if one of its ligands is their like. Any other bond to one counts as another species, and so as another step. Whether such a layer would form, or last at a process's temperature, isn't tested here.", "the_layer_alone_in_rev-vdW-DF2": {"copies_by_their_bonds": {"P to 1 Pt": 3, "P to 1 Si": 2, "P to 2 Si": 2}}, "known_errors": ["Against 9 binding energies of H, O and small molecules on Ru, Rh and Ir, derived from measurements, the mean absolute error was 0.33 eV (29% of the mean size) in rev-vdW-DF2, 0.49 (43%) in r²SCAN+rVV10, 0.33 (29%) in optB88-vdW and 0.29 (25%) in RPBE. In rev-vdW-DF2, all of them were too strong. RPBE's error is mostly that of NH₃ and two alkanes, which it binds too weakly or not at all. In rev-vdW-DF2, 7 differences between them of over 0.2 eV (0.61 on average) were 25% off, and 100% had the right sign. So rev-vdW-DF2 missed our pass mark (0.2 eV and 25%, with differences under 50% off and 85% right in sign). Trends between faces are barely tested. No measured case had a halogen, a precursor or a large ligand, or was on Mo or a compound.", "That check is of clean faces. Among spectators only two values were checked, water's binding among O on Ru and CO's barrier to burning among O on Rh (with 0.44 of a layer, against the measured 0.5), and the mean absolute error was 0.18 eV (20% of the mean size) in rev-vdW-DF2, 0.33 (37%) in r²SCAN+rVV10, 0.18 (21%) in optB88-vdW and 0.27 (30%) in RPBE. These are too few for a pass.", "A lower arrangement may exist. A fragment that is no step's reactant has seldom had such a start.", "Of 161 random states and tops on covered faces, a search twice as long from another seed found one lower by over 0.1 eV for 29 (18%), by 1.12 eV at most, and only a higher one for 25. It found one for 1 of the 2 that had none.", "In 14 random cases with no spin in the narrower cells, VASP's r²SCAN+rVV10 gave the saddles' heights over their two ends within 0.008 eV of this program's on average (1.0% of their mean size), and 0.04 eV at worst."], "search": "The learned potential PET-MAD relaxed 64 starts, and then 32 changes to the lowest. Some were set aside, as a spectator rose out of contact with the slab (32 starts); a spectator broke up (7 starts). Another learned potential relaxed the lowest again. DFT relaxed 4 of the proposed structures.", "reaction": "3 SiH4(g) → SiH3SiH2SiH2* + 2.5 H2(g)", "its_energy_eV": {"covered": {"r²SCAN+rVV10": -0.53, "optB88-vdW": -0.43, "RPBE": 0.88, "signs": "differ, but only by RPBE's"}, "clean": {"rev-vdW-DF2": -1.06, "r²SCAN+rVV10": -1.19, "optB88-vdW": -1.08, "RPBE": -0.27}}, "rise_from_the_clean_face_eV": {"r²SCAN+rVV10": 0.67, "optB88-vdW": 0.65, "RPBE": 1.15, "signs": "agree"}, "in_rev-vdW-DF2": {"bonded": "Si to 1 Si", "bonded_on_the_clean_face": "Si to 1 Si", "bonds_to_the_slab_Å": {"Si1–Si(s)": [2.38]}, "own_bonds_Å": {"Si1–H2": 1.49, "Si1–H3": 1.51, "Si1–Si4": 2.36, "Si4–H5": 1.49, "Si4–H6": 1.49, "Si4–Si7": 2.35, "Si7–H8": 1.49, "Si7–H9": 1.49, "Si7–H10": 1.49}, "bader_charge_e": 0.12, "bader_charges_e": {"Si1": 1.2, "Si4": 1.34, "Si7": 1.97}, "work_function_eV": {"the_layer_alone": 4.98, "with_it": 4.84}, "wavenumbers_cm-1": "40 50 85 94 115 121 212 255 349 405 432 446 488 504 638 650 709 733 845 887 897 917 918 1990 2144 2147 2154 2157 2162 2167", "to_the_nearest_spectators_Å": ["H3–P(l) 2.12", "Si1–F(l) 3.07", "Si4–F(l) 3.19"], "structure_Å": "Si1 0.00 0.00 1.90; H2 0.95 -1.14 1.72; H3 -1.33 -0.72 1.85; Si4 0.07 0.68 4.16; H5 1.18 1.63 4.46; H6 -1.24 1.30 4.53; Si7 0.38 -1.38 5.25; H8 1.68 -1.96 4.82; H9 0.38 -1.22 6.74; H10 -0.72 -2.31 4.86; Si(s) -0.09 1.12 -0.20; P(l) -3.42 -1.06 1.88; F(l) 2.99 -0.20 2.57; F(l) -0.40 3.42 2.58"}, "doubts": ["Some of these results are doubtful; see the notes after them."], "notes_on_the_results": {"doubts": ["In rev-vdW-DF2 3 of 4 starts of SiH3SiH2SiH2* didn't stay as they were. The lowest of those bonded to a spectator, or changed or pushed off one, 0.65 eV below the given state, which may be short-lived."]}, "run_times": ["a search for a fragment's layers with the learned potential PET-MAD (144 atoms): 4,446 s on 16 vCPUs (AMD EPYC).", "anneals by molecular dynamics, and relaxations with a learned potential, and not DFT (124 atoms): 162 s on one shared H100.", "relaxations with a learned potential, and not DFT, 2 runs (124 to 134 atoms): 2 s each on one shared H100.", "rev-vdW-DF2 relaxation of a slab in our DFT code, 9 runs (124 to 134 atoms): 294 to 3,768 s each on 16 vCPUs (AMD EPYC, Intel Xeon).", "rev-vdW-DF2 single point on a slab in our DFT code, with a search for lower electronic states, 4 runs (124 to 134 atoms): 66 to 582 s each on 16 vCPUs (AMD EPYC, Intel Xeon).", "a search for a fragment's poses with the learned potential PET-MAD (106 atoms): 234 s on 16 vCPUs (AMD EPYC).", "a search for a fragment's poses among spectators with the learned potential PET-MAD (134 atoms): 1,010 s on 16 vCPUs (AMD EPYC).", "r²SCAN+rVV10 single point on a slab in our DFT code, with a search for lower electronic states, 2 runs (124 to 134 atoms): 191 to 622 s each on 16 vCPUs (AMD EPYC, Intel Xeon).", "optB88-vdW single point on a slab in our DFT code, with a search for lower electronic states, 2 runs (124 to 134 atoms): 49 to 120 s each on 16 vCPUs (AMD EPYC, Intel Xeon).", "RPBE single point on a slab in our DFT code, with a search for lower electronic states, 2 runs (124 to 134 atoms): 39 to 80 s each on 16 vCPUs (AMD EPYC, Intel Xeon).", "rev-vdW-DF2 force constants of an adsorbate by finite differences in our DFT code, 2 runs (134 atoms): 795 to 1,572 s each on 16 vCPUs (AMD EPYC, Intel Xeon)."]}